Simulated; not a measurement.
{"formula": "BAs", "space_group": "F-43m", "property": "relaxed structure and ground state", "method": {"name": "vdW-DF-cx", "program": "VASP 6.6.1", "in_general": "The crystal is relaxed with density functional theory in VASP, a plane-wave PAW code, using vdW-DF-cx, a nonlocal van der Waals functional, with spin. DFT starts from a learned potential's guess (PET-MAD or PET-OMat) where that lies near the starting structure, and from the starting structure too where the guess goes far. A few collinear magnetic orders are tried wherever a moment survives, and the relaxation keeps the starting symmetry unless such an order lowers it. All this is at 0 K, for perfectly ordered crystals, without zero-point energy, spin–orbit coupling or a Hubbard U. VASP gives the energies, forces and stresses, and our own optimiser moves the atoms and the cell, with the stress corrected for the finite cutoff."}, "structure": {"cell": {"a": 4.783}, "sites": [["B", "4a", 0, 0, 0], ["As", "4c", 0.25, 0.25, 0.25]], "relaxed_in": "vdW-DF-cx", "starting_structure": "a measured one from the Crystallography Open Database", "before_relaxation": {"space_group": "F-43m", "cell": {"a": 4.777}, "sites": [["B", "4a", 0, 0, 0], ["As", "4c", 0.25, 0.25, 0.25]]}}, "values": {"volume_Å3_per_atom": 13.68, "density_g_per_cm3": 5.2, "formation_energy_eV_per_atom": -0.059, "band_gap_eV": 1.16, "least_direct_gap_eV": 3.25, "magnetic_order": "none"}, "measured": ["Measured at an unlisted temperature: a = 4.777 Å (Wyckoff, Crystal Structures, volume 1, 1963; COD 9008833). The relaxed volume is 0.4% larger."], "notes_on_the_results": {"notes": ["Relaxed BAs: space group F-43m, 2 atoms in the primitive cell, 13.68 Å³ per atom, 5.20 g/cm³", "Neighbours: B has 4 As at 2.07 Å. As has 4 B at 2.07 Å.", "Formation energy: −0.059 eV per atom, from α-rhombohedral B (space group R-3m) and grey As (space group R-3m).", "Magnetism: no moments survive from a start with parallel spins.", "Band gap (vdW-DF-cx): 1.16 eV, indirect, from Γ to a point near k = (0.82, 0, 0). The least direct gap is 3.25 eV, at Γ. Here k is in the reciprocal axes of the conventional cell."]}, "run_times": {"this_calculation": ["VASP, vdW-DF-cx single point, 2 runs (2 atoms): 7 s (9×9×9 k-mesh) and 20 s (6×6×6 k-mesh, spin-polarised, light settings) on 16 vCPUs (AMD EPYC).", "The learned potential PET-OMat, finite-difference Hessian to precondition DFT's relaxation (2 atoms): 10 s on 4 vCPUs (AMD EPYC).", "VASP, vdW-DF-cx relaxation (2 atoms, 6×6×6 k-mesh, 3 steps): 16 s on 16 vCPUs (AMD EPYC).", "VASP, vdW-DF-cx single point with band energies (2 atoms, 7×7×7 k-mesh, bands at 81 k-points): 15 s on 16 vCPUs (AMD EPYC).", "Together these used 16 vCPU-minutes."]}}